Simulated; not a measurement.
{"formula": "Y3Mg3Zn8", "space_group": "Immm", "property": "Bader charges", "method": {"name": "r²SCAN, with Bader's analysis of the density", "program": "our DFT code", "known_error": "In our tests on over 100 crystals, our DFT code's and VASP's mean charges of an element differed by 0.01 e in the median, and by about 0.3 e at most, in perchlorates, where our DFT code's match a calculation with all the electrons."}, "notes": ["Sites are numbered by element in the order of the structure's list, and are given only where an element's atoms differ by 0.05 e or more.", "A Bader charge is not an oxidation state: in a salt it's usually smaller, and in an alloy it also counts how the atoms share the space.", "Our own script averages the atoms' charges, and gives any maximum of the density on a bond between two like atoms of a non-metal or metalloid to those atoms.", "Electrons between the atoms, as in an electride, count as an atom's unless the density has a maximum there."], "structure": {"cell": {"a": 4.387, "b": 9.144, "c": 13.353}, "sites": [["Y", "2a", 0, 0, 0], ["Y", "4i", 0, 0, 0.2932], ["Mg", "2d", 0.5, 0, 0.5], ["Mg", "4h", 0, 0.206, 0.5], ["Zn", "8l", 0, 0.2715, 0.1458], ["Zn", "8l", 0, 0.3652, 0.3349]], "relaxed_in": "r²SCAN", "starting_structure": "a calculated one from the Alexandria database"}, "values": {"mean_charges_e": {"Y": 1.6, "Mg": 1.1, "Zn": -1.01}, "charges_of_unlike_sites_e": {"Y1": 1.65, "Y2": 1.57, "Mg1": 0.67, "Mg2": 1.32, "Zn1": -1.17, "Zn2": -0.86}, "mean_basin_volumes_Å3": {"Y": 17.2, "Mg": 10.1, "Zn": 23.2}}, "ground_state": {"method": "r²SCAN", "program": "our DFT code", "energy_above_hull_meV_per_atom": 16, "magnetic_order": "none"}, "run_times": {"this_property": ["Our DFT code, r²SCAN single point with Bader charges (14 atoms, 324 k-points): 14 s on 16 vCPUs (AMD EPYC)."]}}